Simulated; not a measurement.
{"formula": "Mg3RhBi", "space_group": "Pm", "property": "electric field gradients and quadrupole couplings", "method": {"name": "r²SCAN", "program": "dft", "known_error": "In our tests on 74 crystals, 83 quadrupole couplings of various elements lay typically 10% from the measured ones, and within 25% four times in five, though small ones can be far off."}, "notes": ["The gradients are for atoms at rest. Vzz is the tensor's principal value of largest size. A coupling is the size of eQVzz/h, for the isotope's tabulated quadrupole moment Q (Stone, IAEA, INDC(NDS)-0833, 2021, and for Bi arXiv:2503.19488). A site's number counts its element's sites in the structure's order. The gradients are calculated with harder PAW data than usual, which can change the gradients at elements other than Bi by about a tenth.", "Spin–orbit coupling is left out, which can move the gradients at and beside Bi. In our tests it moved some heavy elements' by next to nothing, and Bi's in Bi₂Se₃ by over half."], "caution": "Some of these results are doubtful; see the notes after them.", "structure": {"cell": {"a": 5.503, "b": 4.559, "c": 8.769, "beta": 104.68}, "sites": [["Mg", "1a", 0, 0, 0], ["Mg", "1a", 0.1431, 0, 0.4974], ["Mg", "1a", 0.4652, 0, 0.8518], ["Mg", "1a", 0.6126, 0, 0.3422], ["Mg", "1b", 0.0933, 0.5, 0.743], ["Mg", "1b", 0.3993, 0.5, 0.0833], ["Rh", "1a", 0.8311, 0, 0.6791], ["Rh", "1b", 0.7437, 0.5, 0.9097], ["Bi", "1b", 0.5405, 0.5, 0.5918], ["Bi", "1b", 0.9461, 0.5, 0.2383]], "relaxed_in": "r²SCAN", "starting_structure": "a calculated one from the Alexandria database"}, "values": {"sites": {"Mg1": {"Vzz_1e21_V_per_m2": 1.08, "asymmetry": 0.92, "isotope": "25Mg", "quadrupole_coupling_size_MHz": 5.19, "highest_NQR_line_MHz": 1.39}, "Mg2": {"Vzz_1e21_V_per_m2": -1.4, "asymmetry": 0.25, "isotope": "25Mg", "quadrupole_coupling_size_MHz": 6.74, "highest_NQR_line_MHz": 2.0}, "Mg3": {"Vzz_1e21_V_per_m2": 1.78, "asymmetry": 0.1, "isotope": "25Mg", "quadrupole_coupling_size_MHz": 8.56, "highest_NQR_line_MHz": 2.56}, "Mg4": {"Vzz_1e21_V_per_m2": -1.42, "asymmetry": 0.05, "isotope": "25Mg", "quadrupole_coupling_size_MHz": 6.85, "highest_NQR_line_MHz": 2.05}, "Mg5": {"Vzz_1e21_V_per_m2": -1.64, "asymmetry": 0.76, "isotope": "25Mg", "quadrupole_coupling_size_MHz": 7.89, "highest_NQR_line_MHz": 2.17}, "Mg6": {"Vzz_1e21_V_per_m2": -0.93, "asymmetry": 0.28, "isotope": "25Mg", "quadrupole_coupling_size_MHz": 4.5, "highest_NQR_line_MHz": 1.33}, "Rh1": {"Vzz_1e21_V_per_m2": -3.33, "asymmetry": 0.89}, "Rh2": {"Vzz_1e21_V_per_m2": 4.26, "asymmetry": 0.08}, "Bi1": {"Vzz_1e21_V_per_m2": -25.7, "asymmetry": 0.92, "Vzz_axis": "at 32° to its shortest bond (to Rh)", "isotope": "209Bi", "quadrupole_coupling_size_MHz": 262, "highest_NQR_line_MHz": 40.5}, "Bi2": {"Vzz_1e21_V_per_m2": 15.7, "asymmetry": 0.8, "Vzz_axis": "along a", "isotope": "209Bi", "quadrupole_coupling_size_MHz": 160, "highest_NQR_line_MHz": 25.2}}}, "ground_state": {"method": "r²SCAN", "program": "dft", "energy_above_hull_meV_per_atom": 136, "magnetic_order": "none"}, "notes_on_the_results": {"notes": ["By Löwdin's projections, Bi1's p orbital along the axis of Vzz holds 1.35 electrons, and the two across it 1.36 each on average; Bi2's p orbital along the axis of Vzz holds 1.46 electrons, and the two across it 1.46 each on average. These counts move charge from anions to cations, so they compare only between sites with like neighbours, and to about 0.03 electron. In our tests an imbalance of under 0.2 electron followed the gradient poorly.", "At Mg1, Mg2, Mg3, Mg4, Mg5, Mg6, Rh1 and Rh2, a coarser mesh of k-points may change the gradient by up to a quarter, or by 0.04 × 10²¹ V/m² where it is small.", "Where the asymmetry is near 1, Vzz's sign and axis say little."]}, "run_times": {"this_property": ["r²SCAN single point with electric field gradients, 2 runs (10 atoms, 800 eV cutoff): 3.6 min (1,820 k-points) and 4.2 min (840 k-points) on 16 vCPUs (Intel Xeon).", "r²SCAN single point (10 atoms, 432 k-points): 49 s on 16 vCPUs (Intel Xeon).", "Together these used 2.3 vCPU-hours."]}}